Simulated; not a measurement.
{"formula": "TlAgNpCl6", "space_group": "P-31c", "property": "relaxed structure and formation energy", "method": {"name": "r²SCAN+rVV10", "program": "dft", "known_error": "On compounds of Pa to Cm in our tests, with or without rVV10, it missed over 50 measured formation enthalpies by 0.07 to 0.08 eV per atom and 147 volumes by 2.2% on average."}, "notes": ["A learned potential took the relaxation's first steps, and DFT finished it. No distortion of lower symmetry was looked for, except any that an order of spins or orbitals brings, so the crystal may be unstable against one.", "The values with spin–orbit coupling rest on a further run, with no atom moved and the spins started along c. All the others leave it out. With Pa to Cm we haven't tested the coupling's effect on the formation energy against measurement, and it can differ much between functionals and between programs.", "The hull is built from a list of measured and predicted phases of these elements, in the same method. Most of those were relaxed by a learned potential and then loosely by DFT, which in a few left the potential's cell as it was.", "In our tests the cohesive energies of 22 transition metals missed by 0.4 eV per atom on average, and a compound carries its elements' errors in proportion.", "In our tests the cohesive energies of Th to Cm missed by up to 1 eV per atom.", "Without spin–orbit coupling, which lowers free atoms of Tl, Pb, Bi and Po, the cohesive energy is too high.", "The formation energy is relative to hcp Tl, fcc Ag, α-Np and Cl₂ molecules.", "Our list of phases has no other structure of this formula, so none was compared.", "A partly filled 5f shell has several states in r²SCAN, and a calculation can end in one that is up to 0.1 eV per atom above the lowest, with another gap and another ranking of the magnetic orders.", "The moments on neptunium are the spins alone, without the orbital moment, which opposes the spin and is usually as large or larger. The real moments on neptunium, and their order, may be quite different, or they may vanish.", "Neptunium has no stable isotope, so this crystal is radioactive.", "r²SCAN+rVV10 can choose the wrong magnetic order, or give one to a crystal that really has none."], "caution": "Some of these results are doubtful; see the notes after them.", "structure": {"cell": {"a": 6.845, "c": 13.734}, "sites": [["Tl", "2b", 0, 0, 0], ["Ag", "2c", "1/3", "2/3", 0.25], ["Np", "2d", "2/3", "1/3", 0.25], ["Cl", "12i", 0.0131, 0.3692, 0.6379]], "relaxed_in": "r²SCAN+rVV10", "before_relaxation": {"source": "a calculated one from the Alexandria database", "space_group": "P-31c", "cell": {"a": 6.984, "c": 14.153}, "sites": [["Tl", "2b", 0, 0, 0], ["Ag", "2c", "1/3", "2/3", 0.25], ["Np", "2d", "2/3", "1/3", 0.25], ["Cl", "12i", 0.0182, 0.3717, 0.6416]]}}, "values": {"formation_energy_eV_per_atom": -1.641, "energy_above_hull_meV_per_atom": 27, "cohesive_energy_eV_per_atom": 3.68, "band_gap_eV": 1.39, "gap_is_direct": true, "least_direct_gap_eV": 1.39, "density_g_per_cm3": 4.54, "volume_Å3_per_atom": 30.96, "magnetic_order": "ferromagnetic", "kind_of_order_is_decided_in_this_method": false, "net_moment_μB_per_formula_unit": 3.0, "formation_energy_with_spin_orbit_eV_per_atom": -1.617, "band_gap_with_spin_orbit_eV": 1.31, "dimensions_of_bonding": 3, "is_polar": false, "nearest_neighbours_Å": {"Np–Cl": 2.62, "Ag–Cl": 2.73, "Tl–Cl": 3.12}, "neighbours": {"Tl": "6 Cl at 3.12 Å [TlCl₆ octahedron]", "Ag": "6 Cl at 2.73 Å [AgCl₆ octahedron, angles 83 to 95°]", "Np": "6 Cl at 2.62 Å [NpCl₆ octahedron, angles 87 to 95°]", "Cl": "1 Np at 2.62 Å, 1 Ag at 2.73 Å and 1 Tl at 3.12 Å"}, "shortest_distances_of_other_pairs_Å": {"Ag–Np": 3.95}, "lowest_mixture_of_other_formulas": [{"formula": "Ag2NpCl6", "space_group": "Pnnm", "share_of_atoms": 0.5, "formation_energy_eV_per_atom": -1.523, "structure_is_from": "OQMD"}, {"formula": "Tl2NpCl6", "space_group": "P2_1/c", "share_of_atoms": 0.5, "formation_energy_eV_per_atom": -1.813, "structure_is_from": "Alexandria"}], "energy_above_that_mixture_meV_per_atom": 27}, "notes_on_the_results": {"notes": ["The lowest orders that were compared lie within 1 meV per magnetic atom of each other, so in this method the crystal would order only below about 10 K, if at all, unless other pairs of spins couple more strongly.", "Through its 6 Cl, Tl shares corners with 6 Ag and 6 Np. Through its 6 Cl, Ag shares edges with 3 Np, and corners with 6 Tl. Through its 6 Cl, Np shares edges with 3 Ag, and corners with 6 Tl.", "The magnetic order is undecided, since the lowest states are too close to rank with confidence.", "The gap depends on the order: in r²SCAN+rVV10 and on the same k-points, another state, with opposed spins and no net moment, has a gap that is 0.06 eV wider.", "The band gap is direct, at a point near k = (0.33, 0.33, 0.44). Both edges of the gap belong to the majority spin. The conduction bands are as low at M, to within 0.01 eV. r²SCAN puts the filled 5f levels of neptunium too high and the empty ones too low, so the real gap may be much wider than r²SCAN's, as it was by 1.5 to 2 eV in our tests of three dioxides. Here k is in the reciprocal axes of the conventional cell."]}, "run_times": {"relaxation_and_ground_state": ["The learned potential PET-OMat, first guess at the structure, which DFT may not use (18 atoms): 8 s on 4 vCPUs (AMD EPYC).", "r²SCAN+rVV10 single point, 5 runs (spin-polarised): from 19 s (18 atoms, 32 k-points) to 60 s (36 atoms, 16 k-points, light settings) on 16 vCPUs, summing to 3.9 min.", "r²SCAN+rVV10 single point, 3 runs (18 atoms, 32 k-points, light settings): from 54 s to 1.7 min (spin-polarised) on 4 vCPUs (Intel Xeon), summing to 3.8 min.", "r²SCAN+rVV10 relaxation, 3 runs (18 atoms, spin-polarised): from 40 s (75 k-points, 2 steps) to 4.6 min (32 k-points, 12 steps) on 16 vCPUs, summing to 6.8 min.", "r²SCAN+rVV10 single point with band energies, 3 runs (18 atoms, spin-polarised): from 47 s (12 k-points, bands at 12 k-points) to 83 s (75 k-points, bands at 30 k-points) on 16 vCPUs (Intel Xeon), summing to 3.1 min.", "r²SCAN+rVV10+SOC single point with band energies (18 atoms, 12 k-points, bands at 12 k-points): 3.4 min on 16 vCPUs (Intel Xeon).", "Together these used 4.8 vCPU-hours."]}}